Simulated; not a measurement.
{"film": "amorphous In–Hf–Zn oxide (In:Hf:Zn = 3:1:2)", "defect": "an oxygen vacancy", "method": "Plane-wave PAW DFT in our DFT code, at the one k-point (¼, ¼, ¼) and at the film's own fixed lattice. r²SCAN found the structures, with the middle of a smooth cutoff at 330 eV in the searches and then at 540 eV. HSE06, DD-PBE0 and HISS are single points at those structures, at 510 eV. DD-PBE0 has 1/ε∞ = 0.251 of exact exchange, by the film's calculated ε∞, and HISS is a double range-separated hybrid. An even number of electrons was relaxed without spin, and then tested for a lower magnetic state in r²SCAN, but in the hybrids only at saddles with a narrow gap. \"HSE06, relaxed\" is no single point, but has each structure converged again in HSE06. At each charge DFT relaxed starting structures about the site, and for a full shell that stayed there a learned potential proposed more. The lowest form at the site was taken, which needn't be the lowest in the cell. Where hops were searched, it then settled, step by step, into any lower minimum that it reaches with its electrons kept, either over less than 0.2 eV or, if that minimum is no hop away, by a way no higher than its lowest hop. Values are for the settled form unless they say otherwise. A vacancy lies at that O site of the perfect film which is left over when all O are matched to those by the least movement, so it can move while trapped electrons stay on some of the same metals. An ionised one often settles at another site, and its main level then includes that move. Annealing, which wasn't done, would let an ionised one find lower sites and the glass close up further about it, and so raise its levels. Where no other start held two electrons, some moved metals or an O by 1 to 3 Å to make room for them, and how fast such a form arises is unknown. A formation energy has the Fermi level at the conduction edge, counts O from ½O₂ and H from ½H₂ at rest, and has Kumagai and Oba's correction for a charge's images. A level (q/q′) is the Fermi level at which those charges tie. Levels are counted from the same method's conduction edge in the perfect cell, with its atoms at rest, so a negative one is in the gap and a positive one in the band. A hop moves an O or H by over 1.5 Å to another site, or changes what an H is bonded to. It keeps any trapped electrons at every minimum and saddle on its way, and in r²SCAN has a barrier back of at least 0.15 eV. Its barrier is r²SCAN's highest saddle over the start, with no zero-point energy or correction for images. Where it has several, those within 0.1 eV of that one were tested too, and some lower ones, as where its prefactor is large. Its rate adds the waiting time over any of them that lengthens the wait by a quarter or more in some method. An untested one may still be the slowest. A rate is along that one way, and counts no time in any minimum but the start. A hop's end may fall further. A single hop may be undone, so these aren't the activation energies of diffusion. Rates are from harmonic transition-state theory with quantum modes and no thermal expansion, times Skodje and Truhlar's tunnelling factor for a parabolic barrier. A prefactor is one saddle's rate divided by exp(−barrier/kT), so it includes the zero-point energy, which the barrier leaves out. Every method's rate has r²SCAN's prefactor, in which any other mode within 15 cm⁻¹ of zero counts as 15. A site that has no such form, as one that traps nothing, has no value. A hop is a site's lowest of its sort in r²SCAN, even where the defect would sooner ionise. A site has no value where none of that sort was converged, and may have none where its search suggests a lower one, so those that have one needn't be typical. Nor has it one in a method in which the hop is shallow, with a filled level at its start or a counted saddle over the conduction edge or within 0.3 eV of it. Two sites of a cell that give the same values, as where they lead to one form, count once. Each quantity is over the sites that have it in all the methods shown, and a method that lacks over a fifth of its sites isn't shown. Sites are grouped by the metals about the vacant site, the hydroxyl's O or the hydride, and for a level about the O that was taken out.", "film's_making": "The film is modelled by 6 cubic and periodic cells of 145 atoms, with no surface and no hydrogen of their own. They're fully oxidised (In at +3, Hf at +4, Zn at +2), so no cation dopes them, and they have no carriers. A learned potential cooled each from a melt, at 30 K/ps from 1,900 to 700 K, at no pressure. Its cations began mixed at random, and cells so small can't show whether they would separate. 1 more of this film's cells was dropped for beginning to crystallise. r²SCAN relaxed the cells to zero pressure, though a cube keeps a shear stress, mostly of 1 to 2 GPa, and aged them: it put a vacancy (neutral, and +2) or a proton at each O, or a hydride beside each metal atom, relaxed, undid that and relaxed again, and kept forms that were over 0.04 eV lower with no O–O or metal–metal bond. A wider search can still find lower ones. A sputtered or ALD film isn't made so, and its structure may differ.", "known_errors": {"levels": "A random sample of defects was repeated, across some tens of amorphous oxides of In or Sn with various other cations. At the same structures, 34 r²SCAN levels differed in VASP by 0.03 eV, and 70 formation energies by 0.05 (root mean squares; 2 and 4% of the gap). From each method's conduction edge, 136 levels lay on average 0.53 eV higher in r²SCAN than in the RPA with G₀W₀'s edge, and 0.38 higher in HSE06 (20 and 14% of G₀W₀'s gap). DD-PBE0's and HISS's differed from the RPA's by 2 and 4% of it (root mean squares), though their gaps are 19 and 23% wider. None of those was a one-electron level, or that of a hydroxyl's own search. The following tests are of the same methods in amorphous In–Ga–Zn oxides, and not in this film. At 34 sites r²SCAN's search was repeated with twice the effort and another seed. Of their 60 forms, 49 kept their energy within 0.05 eV. Seven came out lower, by up to 0.4 eV (about 30% of r²SCAN's gap), and four higher, by up to 0.75. Forms in five compositions were relaxed again in cells eight times as large, in r²SCAN at the lower cutoff and with no new search. Some bare vacancies then gave their electrons to the band, and fell by 0.4 to 1.5 eV (30% of r²SCAN's gap or more), so the small cell can hold forms that a film wouldn't. They were all three neutral ones whose filled level lay within 0.3 eV of the conduction edge, three of 13 from there to 0.7, and seven of nine at +1 within 0.6, but none of 13 deeper forms. With electrons kept at the defect, 39 levels moved by 0.05 eV (root mean square; 4% of that gap), and 81 formation energies by 0.06, but 20 others, in which more than five atoms move over 0.5 Å, by 0.18 (15%). Where the ionised vacancy barely stays at its site, how far it settles depends on the search. ", "hops": "A random sample of defects was repeated, across some tens of amorphous oxides of In or Sn with various other cations. At the same structures, 55 r²SCAN barriers differed in VASP by 0.04 eV (root mean square; 5% of their mean). Against the RPA at the same structures, 227 barriers differed by 14% of their mean in r²SCAN, 8% in HSE06, 7% in DD-PBE0 and 18% in HISS (root mean squares). On average r²SCAN's were 7% lower, and HISS's 7% higher. The following tests are of the same methods in amorphous In–Ga–Zn oxides, and not in this film. At 34 sites r²SCAN's search was repeated with twice the effort and another seed. Of their 50 lowest barriers, 37 stayed within 0.05 eV. The rest moved by a median of 24%, and three several-fold, mostly as the defect began in another form. At the full cutoff and with opposite finite differences, 12 hops' r²SCAN prefactors moved by 0.08 of a decade (root mean square; 20%), but the harmonic approximation itself wasn't tested. Converged again in cells eight times as large, in r²SCAN at the lower cutoff, 61 barriers moved by 0.10 eV (root mean square; 12% of their mean), and most where the defect rearranges the film widely. Nine more had saddles whose filled level lay over r²SCAN's conduction edge or within 0.3 eV of it, and at least four of those ionised. Even with their electrons kept at the defect, the nine fell by 25% on average (17% in HSE06 at those structures), and two by over 75%. "}, "lab_check": {"levels": "Nothing that this method gives for defects in this film has been checked against measurements. Against six measured amorphous oxides with Sn or Mg, HSE06's gaps were on average 31% too narrow, and HISS's and DD-PBE0's 12 and 15% off (root mean squares). What follows is of the same method in oxides of In, Ga and Zn alone. We found no measured thermodynamic level or formation energy of this defect in an amorphous film, so those and their trends with composition are unchecked. In crystalline ZnO, each method makes the vacancy deep, with no stable +1 charge, as is observed. Its filled level's depth there was 32% (1.0 eV) less than its absorption peak's energy in HSE06, which misses our bar of 0.8 eV, and 9 to 11% less in DD-PBE0 and HISS. With no bar set, 53 neutral vacancies' filled levels in amorphous InGaZnO₄ were compared with the mean optical depths of states in two sorts of transistor, which were put down to vacancies only by comparison with DFT. On average HSE06's were 17 and 31% too shallow, DD-PBE0's 36 and 13% too deep, and HISS's within 15%. HSE06's gap of amorphous InGaZnO₄ is 21% under measured ones, and DD-PBE0's and HISS's are 8 to 9% over.", "hops": "Nothing that this method gives for defects in this film has been checked against measurements. Against six measured amorphous oxides with Sn or Mg, HSE06's gaps were on average 31% too narrow, and HISS's and DD-PBE0's 12 and 15% off (root mean squares). What follows is of the same method in oxides of In, Ga and Zn alone. We found no measured barrier or rate that is known to be this defect's, so these values are unchecked. Models of films' anneals and transistors' drift that were built on like calculations have missed their tests against measurements."}, "density_g/cm³": 7.16, "sites": "24 in 6 cells, each chosen at random, apart from its cell's others", "of_which_are_in_a_lower_form_of_their_cell,_to_which_the_defect_led,_and_needn't_be_typical": 6, "the level (+2/0) from the conduction edge, in eV": {"sites": 20, "note": "It leaves out the 1 at which r²SCAN traps nothing, which probably lowers it. At 2 of the film's sites the form at charge 0 lies over 1 eV above another trap that its search found, and such sites raise the mean. At 3 of those 20 sites it rests on a form that is shallow in r²SCAN, with a filled level over the conduction edge or within 0.3 eV of it, and half or more of such forms ionised in a larger cell of an In–Ga–Zn oxide."}, "the level (+2/0) from the conduction edge once each charge has made the most downhill of its lowest few hops, if any, in eV": {"sites": 23, "note": "It leaves out the 1 at which r²SCAN traps nothing, which probably lowers it. At 2 of the film's sites the form at charge 0 lies over 1 eV above another trap that its search found, and such sites raise the mean. At 4 of those 23 sites it rests on a form that is shallow in r²SCAN, with a filled level over the conduction edge or within 0.3 eV of it, and half or more of such forms ionised in a larger cell of an In–Ga–Zn oxide."}, "the level (+2/0) from the conduction edge with both charges at the chosen site, before any settling elsewhere, in eV": {"sites": 19, "note": "It leaves out the 1 at which r²SCAN traps nothing, which probably lowers it. At 2 of the film's sites the form at charge 0 lies over 1 eV above another trap that its search found, and such sites raise the mean. At 3 of those 19 sites it rests on a form that is shallow in r²SCAN, with a filled level over the conduction edge or within 0.3 eV of it, and half or more of such forms ionised in a larger cell of an In–Ga–Zn oxide."}, "the formation energy at charge +2, in eV": {"sites": 22}, "the formation energy at charge 0, in eV": {"sites": 22, "note": "At 2 of the film's sites the form at charge 0 lies over 1 eV above another trap that its search found, and such sites raise the mean. At 3 of those 22 sites it rests on a form that is shallow in r²SCAN, with a filled level over the conduction edge or within 0.3 eV of it, and half or more of such forms ionised in a larger cell of an In–Ga–Zn oxide."}, "the trapped electrons' Kohn–Sham level, where it's the highest filled one, at charge 0, from the conduction edge, in eV": {"sites": 22, "note": "It leaves out any site whose level is buried in the valence band in one of these methods, and so may be too shallow. At 3 of those 22 sites it rests on a form that is shallow in r²SCAN, with a filled level over the conduction edge or within 0.3 eV of it, and half or more of such forms ionised in a larger cell of an In–Ga–Zn oxide."}, "the barrier of the lowest hop found at charge +2 (the vacancy moves), in eV": {"sites": 19}, "log10 of the rate per second of the lowest hop found at charge +2 (the vacancy moves), at 100 °C": {"sites": 19}, "log10 of the rate per second of the lowest hop found at charge +2 (the vacancy moves), at 250 °C": {"sites": 19, "note": "At 1 of the 24 sites the hop is too fast for the theory in some method, and the mean takes its formula's rate all the same, up to kT/h."}, "log10 of the rate per second of the lowest hop found at charge +2 (the vacancy moves), at 400 °C": {"sites": 19, "note": "At 1 of the 24 sites the hop is too fast for the theory in some method, and the mean takes its formula's rate all the same, up to kT/h."}, "the barrier of the lowest hop found at charge 0 (the vacancy moves), in eV": {"sites": 12, "note": "In r²SCAN the defect would probably ionise first at 11 of them, and the hop is shallow at 8 of them, where a larger cell would probably lower its barrier."}, "log10 of the rate per second of the lowest hop found at charge 0 (the vacancy moves), at 100 °C": {"sites": 12}, "log10 of the rate per second of the lowest hop found at charge 0 (the vacancy moves), at 250 °C": {"sites": 12}, "log10 of the rate per second of the lowest hop found at charge 0 (the vacancy moves), at 400 °C": {"sites": 12}}